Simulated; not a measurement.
{"subject": "Diffusion of Ta along the Σ5 (001) twist boundary of Mo (bcc)", "series": ["Solutes and the host's own atoms diffusing along the Σ5 (001) twist boundary of Mo (bcc), in which the moving element changes", "Diffusion of Ta along grain boundaries of Mo (bcc), in which the boundary changes", "Diffusion of Ta along the Σ5 (001) twist boundary of metals, in which the host changes"], "method": "Plane-wave PAW r²SCAN, at a cutoff of 450 eV, with no spin–orbit coupling, zero-point energy, tunnelling or entropy. The periodic cell has 164 sites and one defect, 10.0 Å from its images. Its size is fixed, as are the atoms at its second boundary, 13.1 Å away. The perfect crystal's cell has 128 sites, and meshes that are about as dense. A learned potential proposed the defect's forms and the hops between them, some of several atoms at once, within about 4.5 Å of the boundary. An optimiser of ours then relaxed on r²SCAN's forces the forms that might be lowest, and the forms and saddles of the lowest routes, aiming at 0.03 eV/Å, on 4 k-points and with a Gaussian smearing of 0.25 eV. Those runs had no spin. It passed by those of the host's hops that the potential, corrected by the case's DFT results, put about 0.3 eV or more under their route's top. For some lesser hop it found only a path that stays under the route's top, and no saddle. Hops in which atoms pass from site to site in a ring round the cell were left out. Each relaxed hop was traced from end to end, in steps that move no atom by more than about 1 Å, so a short one may have no points but its ends and its top. No frequencies were calculated. Each energy is a single point on 22 k-points, with a search for lower electronic states, extrapolated from a smearing of 0.15 eV. There the program solves a few k-points and interpolates to the rest, and the search's trials take a coarser mesh. The other methods are such single points on r²SCAN's deciding structures, on 22 k-points, scaled to their own volume of Mo: PBEsol (300 eV, lengths × 0.9932) and RPBE (300 eV, lengths × 1.008). Lengths, charges and moments are r²SCAN's. A route is a chain of hops that carries Ta on without end, at least partly along the named direction, and its migration barrier is its highest point over that defect's lowest form. A guest and its vacancy or extra atom travel together, within about half the cell's width, so routes on which they part are left out. Each activation energy counts from the lowest state in its own cell, so where the boundary binds the mover it can have a higher one than the crystal and still carry more. An activation energy adds the cost of forming that defect from the lowest state of Ta in the same cell, with the host's atoms taken from or given to the perfect crystal.", "known_errors": "In random cases without a gap, a second search, twice as hard and on another potential, changed the easiest direction's value by 0.03 eV on average (2% of the mean value), and by over 0.1 eV in 4 of 32, and the other direction's by 0.02 eV on average (1% of the mean value), and by over 0.1 eV in 3 of 32. In tests, mostly of metals' grain boundaries, a new search in a cell of about twice the area changed the easiest direction's value by 0.15 eV on average (8% of the mean value), and by over 0.1 eV in 7 of 12, and the other direction's by 0.13 eV on average (6% of the mean value), and by over 0.1 eV in 3 of 11. One ordered boundary or interface at 0 K isn't a real one, which is more disordered and has many routes.", "lab_check": "This sort missed its lab check, of activation energies in metals. Differences between guests in one metal were off by 0.41 eV, or 148% of their measured size. Differences between metals' self-diffusion were off by 0.50 eV, or 54% of their measured size. Most guests' measurements are of the triple product, which includes segregation, and were compared with the route's top over the guest in the perfect crystal. The median of three of our higher-energy boundaries stood for a polycrystal. Each was taken in its easiest direction, though a real polycrystal needs the harder ones too.", "clean_boundary": {"method": "r²SCAN", "crystal": "bcc", "sigma": 5, "disorientation_deg": 36.87, "energy_J_m2": 2.285, "excess_volume_A": 0.18, "work_of_separation_J_m2": 4.71, "roomiest_hole_radius_A": 2.09, "roomiest_hole_radius_in_the_bulk_A": 1.76, "repeat_in_coincidence_cells": 1, "found_by": "A search of 1,030 trials on interatomic potentials, ranked by the learned PET-MAD, varied the grains' slide, the boundary's number of atoms and its repeat, at the crystal's composition. r²SCAN relaxed the lowest candidates, and this is the lowest of those that ended soundly, or the simplest that ties with it. Another form lies within 3% of its energy."}, "in_the_perfect_crystal": [{"defect": "Ta on a site", "searched": {"PET-MAD": {"starts": 5, "forms": 1}, "r²SCAN": {"forms": 1}}, "forms": [{"form": "A", "Ta": {"neighbours_A": {"Mo": [2.75, 2.75, 2.75, 2.75, 2.75, 2.75, 2.75, 2.75, 3.15, 3.15, 3.15, 3.15, 3.15, 3.16]}, "next_atom_beyond_those_A": 4.46, "Voronoi_volume_A3": 15.9, "from_the_nearest_Mo_site_A": 0.0, "Bader_charge_e": 0.61}, "over_the_lowest_form_eV": {"r²SCAN": 0.0}}], "lowest_form_over_the_lowest_state_of_Ta_here_eV": {"r²SCAN": 0.0, "PBEsol": 0.0, "RPBE": 0.0}}, {"defect": "Ta in place of Mo, with one Mo vacancy", "searched": {"PET-MAD": {"starts": 25, "forms": 6, "paths": 16}, "r²SCAN": {"forms": 5, "paths": 3, "further_tops_looked_at": 1}}, "forms": [{"form": "A", "Ta": {"neighbours_A": {"Mo": [2.75, 2.75, 2.75, 2.75, 2.75, 2.75, 2.76, 2.77, 3.15, 3.15, 3.15, 3.15, 3.16, 3.16]}, "next_atom_beyond_those_A": 4.46, "Voronoi_volume_A3": 16.0, "from_the_nearest_Mo_site_A": 0.0, "Bader_charge_e": 0.61}, "emptiest_Mo_site_before_it_was_emptied": {"neighbours_A": {"Mo": [2.73, 2.73, 2.73, 2.73, 2.73, 2.73, 2.73, 2.73, 3.15, 3.15, 3.15, 3.15, 3.15, 3.15]}, "next_atom_beyond_those_A": 4.46, "Voronoi_volume_A3": 15.6}, "nearest_atom_to_that_site_now_A": 2.7, "Ta_to_that_A": 5.22, "over_the_lowest_form_eV": {"r²SCAN": 0.0}}, {"form": "B", "Ta": {"neighbours_A": {"Mo": [2.75, 2.75, 2.75, 2.75, 2.75, 2.75, 2.76, 2.76, 3.15, 3.15, 3.15, 3.15, 3.16, 3.16]}, "next_atom_beyond_those_A": 4.45, "Voronoi_volume_A3": 15.9, "from_the_nearest_Mo_site_A": 0.01, "Bader_charge_e": 0.62}, "emptiest_Mo_site_before_it_was_emptied": {"neighbours_A": {"Mo": [2.73, 2.73, 2.73, 2.73, 2.73, 2.73, 2.73, 2.73, 3.15, 3.15, 3.15, 3.15, 3.15, 3.15]}, "next_atom_beyond_those_A": 4.46, "Voronoi_volume_A3": 15.6}, "nearest_atom_to_that_site_now_A": 2.7, "Ta_to_that_A": 4.44, "over_the_lowest_form_eV": {"r²SCAN": 0.01}}, {"form": "C", "Ta": {"neighbours_A": {"Mo": [2.75, 2.75, 2.75, 2.75, 2.75, 2.75, 2.76, 2.76, 3.15, 3.15, 3.15, 3.16, 3.16, 3.16]}, "next_atom_beyond_those_A": 4.45, "Voronoi_volume_A3": 16.0, "from_the_nearest_Mo_site_A": 0.01, "Bader_charge_e": 0.61}, "emptiest_Mo_site_before_it_was_emptied": {"neighbours_A": {"Mo": [2.73, 2.73, 2.73, 2.73, 2.73, 2.73, 2.73, 2.73, 3.15, 3.15, 3.15, 3.15, 3.15, 3.15]}, "next_atom_beyond_those_A": 4.46, "Voronoi_volume_A3": 15.6}, "nearest_atom_to_that_site_now_A": 2.68, "Ta_to_that_A": 5.45, "over_the_lowest_form_eV": {"r²SCAN": 0.05}}, {"form": "D", "Ta": {"neighbours_A": {"Mo": [2.73, 2.73, 2.73, 2.76, 2.77, 2.77, 2.82, 3.1, 3.1, 3.1, 3.19, 3.19, 3.19]}, "next_atom_beyond_those_A": 4.37, "Voronoi_volume_A3": 17.7, "from_the_nearest_Mo_site_A": 0.08, "Bader_charge_e": 0.65}, "emptiest_Mo_site_before_it_was_emptied": {"neighbours_A": {"Mo": [2.73, 2.73, 2.73, 2.73, 2.73, 2.73, 2.73, 2.73, 3.15, 3.15, 3.15, 3.15, 3.15, 3.15]}, "next_atom_beyond_those_A": 4.46, "Voronoi_volume_A3": 15.6}, "nearest_atom_to_that_site_now_A": 2.65, "Ta_to_that_A": 2.65, "over_the_lowest_form_eV": {"r²SCAN": 0.06}}], "lowest_form_over_the_lowest_state_of_Ta_here_eV": {"r²SCAN": 3.06, "PBEsol": 2.98, "RPBE": 2.76}, "main_hops": [{"hop": 1, "between_forms": ["D", "D"], "atoms_that_move_A": [["Ta", 2.56]], "Ta_at_the_top": {"neighbours_A": {"Mo": [2.7, 2.7, 2.7, 2.7, 2.7, 2.7]}, "next_atom_beyond_those_A": 3.39, "Voronoi_volume_A3": 19.8, "Bader_charge_e": 0.66}, "top_over_its_two_ends_eV": {"r²SCAN": [1.34, 1.34]}, "top_over_the_lowest_form_eV": {"r²SCAN": 1.4}}, {"hop": 2, "between_forms": ["B", "D"], "atoms_that_move_A": [["Mo", 2.68]], "Mo_at_the_top": {"neighbours_A": {"Mo": [2.65, 2.66, 2.66, 2.7, 2.71, 2.71]}, "next_atom_beyond_those_A": 3.19, "Voronoi_volume_A3": 19.3, "Bader_charge_e": 0.11}, "top_over_its_two_ends_eV": {"r²SCAN": [1.41, 1.37]}, "top_over_the_lowest_form_eV": {"r²SCAN": 1.42}}], "lowest_route_in_any_direction": {"hops_in_a_repeat": 7, "repeat_A": 2.74, "highest_hop": 2, "migration_barrier_eV": {"r²SCAN": 1.42, "PBEsol": 1.32, "RPBE": 1.26}}}, {"defect": "Ta as an interstitial, or on a site beside an interstitial Mo atom", "not_calculated": "The learned potential put this defect's forms, and any routes that it found, over 1 eV above another's."}], "at_the_boundary": [{"defect": "Ta on a site", "searched": {"PET-OMAD": {"starts": 30, "forms": 14}, "r²SCAN": {"forms": 3}}, "forms": [{"form": "A", "Ta": {"height_A": 0.0, "neighbours_A": {"Mo": [2.71, 2.71, 2.86, 2.86, 2.91, 2.92, 2.94, 2.94, 3.02, 3.02, 3.25, 3.25]}, "next_atom_beyond_those_A": 3.44, "Voronoi_volume_A3": 17.8, "from_the_nearest_Mo_site_A": 0.01, "Bader_charge_e": 0.72}, "over_the_lowest_form_eV": {"r²SCAN": 0.0}}], "lowest_form_over_the_lowest_state_of_Ta_here_eV": {"r²SCAN": 0.0, "PBEsol": 0.0, "RPBE": 0.0}}, {"defect": "Ta in place of Mo, with one Mo vacancy", "searched": {"PET-OMAD": {"starts": 292, "forms": 312, "paths": 616}, "r²SCAN": {"forms": 25, "paths": 9, "further_tops_looked_at": 2}}, "forms": [{"form": "A", "Ta": {"height_A": 0.72, "neighbours_A": {"Mo": [2.74, 2.85, 2.86, 2.9, 3.07, 3.16, 3.19, 3.19, 3.25, 3.26, 3.32, 3.5, 3.52, 3.56, 3.58, 3.63]}, "next_atom_beyond_those_A": 4.07, "Voronoi_volume_A3": 20.8, "from_the_nearest_Mo_site_A": 1.24, "Bader_charge_e": 0.71}, "emptiest_Mo_site_before_it_was_emptied": {"height_A": 1.92, "neighbours_A": {"Mo": [2.51, 2.59, 2.69, 2.71, 2.78, 2.8, 2.93, 2.96, 3.05, 3.06, 3.08, 3.17, 3.26]}, "next_atom_beyond_those_A": 4.15, "Voronoi_volume_A3": 15.9}, "nearest_atom_to_that_site_now_A": 1.3, "Ta_to_that_A": 1.3, "over_the_lowest_form_eV": {"r²SCAN": 0.0}}, {"form": "B", "Ta": {"height_A": 0.72, "neighbours_A": {"Mo": [2.74, 2.85, 2.86, 2.89, 3.08, 3.17, 3.19, 3.19, 3.25, 3.25, 3.31, 3.51, 3.52, 3.56, 3.57, 3.63]}, "next_atom_beyond_those_A": 4.08, "Voronoi_volume_A3": 20.8, "from_the_nearest_Mo_site_A": 1.25, "Bader_charge_e": 0.7}, "emptiest_Mo_site_before_it_was_emptied": {"height_A": 1.92, "neighbours_A": {"Mo": [2.52, 2.6, 2.68, 2.71, 2.78, 2.8, 2.93, 2.96, 3.05, 3.07, 3.07, 3.17, 3.26]}, "next_atom_beyond_those_A": 4.14, "Voronoi_volume_A3": 15.9}, "nearest_atom_to_that_site_now_A": 1.29, "Ta_to_that_A": 1.29, "over_the_lowest_form_eV": {"r²SCAN": 0.01}}, {"form": "C", "Ta": {"height_A": 0.01, "neighbours_A": {"Mo": [2.65, 2.65, 2.82, 2.83, 2.84, 2.84, 3.12, 3.12, 3.31, 3.32, 3.32]}, "next_atom_beyond_those_A": 3.67, "Voronoi_volume_A3": 19.5, "from_the_nearest_Mo_site_A": 1.42, "Bader_charge_e": 0.69}, "emptiest_Mo_site_before_it_was_emptied": {"height_A": 0.39, "neighbours_A": {"Mo": [2.51, 2.57, 2.65, 2.66, 2.74, 2.78, 2.9, 2.93, 3.02, 3.02, 3.22, 3.24]}, "next_atom_beyond_those_A": 4.04, "Voronoi_volume_A3": 15.8}, "nearest_atom_to_that_site_now_A": 1.43, "Ta_to_that_A": 1.43, "over_the_lowest_form_eV": {"r²SCAN": 0.09}}, {"form": "D", "Ta": {"height_A": 0.22, "neighbours_A": {"Mo": [2.48, 2.65, 2.74, 2.81, 2.85, 2.92, 2.96, 2.98, 3.09, 3.11, 3.15, 3.19]}, "next_atom_beyond_those_A": 3.84, "Voronoi_volume_A3": 17.2, "from_the_nearest_Mo_site_A": 0.27, "Bader_charge_e": 0.55}, "emptiest_Mo_site_before_it_was_emptied": {"height_A": 0.39, "neighbours_A": {"Mo": [2.51, 2.57, 2.65, 2.66, 2.74, 2.78, 2.9, 2.93, 3.02, 3.02, 3.22, 3.24]}, "next_atom_beyond_those_A": 4.04, "Voronoi_volume_A3": 15.8}, "nearest_atom_to_that_site_now_A": 1.55, "Ta_to_that_A": 2.43, "host_atoms_well_off_their_sites": 1, "over_the_lowest_form_eV": {"r²SCAN": 0.38}}, {"form": "E", "Ta": {"height_A": 1.73, "neighbours_A": {"Mo": [2.63, 2.7, 2.71, 2.76, 2.78, 2.78, 2.87, 3.04, 3.08, 3.16, 3.21, 3.3]}, "next_atom_beyond_those_A": 3.7, "Voronoi_volume_A3": 17.6, "from_the_nearest_Mo_site_A": 0.23, "Bader_charge_e": 0.6}, "emptiest_Mo_site_before_it_was_emptied": {"height_A": 0.39, "neighbours_A": {"Mo": [2.51, 2.57, 2.65, 2.66, 2.74, 2.78, 2.9, 2.93, 3.02, 3.02, 3.22, 3.24]}, "next_atom_beyond_those_A": 4.04, "Voronoi_volume_A3": 15.8}, "nearest_atom_to_that_site_now_A": 2.17, "Ta_to_that_A": 2.6, "over_the_lowest_form_eV": {"r²SCAN": 0.48}}, {"form": "F", "Ta": {"height_A": 0.35, "neighbours_A": {"Mo": [2.54, 2.61, 2.69, 2.7, 2.77, 2.8, 2.95, 3.02, 3.04, 3.16, 3.16, 3.19]}, "next_atom_beyond_those_A": 3.92, "Voronoi_volume_A3": 16.5, "from_the_nearest_Mo_site_A": 0.07, "Bader_charge_e": 0.49}, "emptiest_Mo_site_before_it_was_emptied": {"height_A": 0.39, "neighbours_A": {"Mo": [2.52, 2.56, 2.65, 2.67, 2.74, 2.78, 2.9, 2.93, 3.02, 3.02, 3.23, 3.24]}, "next_atom_beyond_those_A": 4.04, "Voronoi_volume_A3": 15.8}, "nearest_atom_to_that_site_now_A": 2.17, "Ta_to_that_A": 4.64, "over_the_lowest_form_eV": {"r²SCAN": 0.65}}, {"form": "G", "Ta": {"height_A": 0.82, "neighbours_A": {"Mo": [2.64, 2.68, 2.72, 2.76, 2.79, 2.79, 2.89, 2.99, 3.05, 3.27]}, "next_atom_beyond_those_A": 3.59, "Voronoi_volume_A3": 18.1, "from_the_nearest_Mo_site_A": 0.82, "Bader_charge_e": 0.54}, "emptiest_Mo_site_before_it_was_emptied": {"height_A": 1.95, "neighbours_A": {"Mo": [2.66, 2.66, 2.67, 2.67, 2.68, 2.68, 2.78, 2.78, 3.05, 3.07, 3.08, 3.26, 3.26]}, "next_atom_beyond_those_A": 4.14, "Voronoi_volume_A3": 15.3}, "nearest_atom_to_that_site_now_A": 1.82, "Ta_to_that_A": 1.96, "host_atoms_well_off_their_sites": 1, "over_the_lowest_form_eV": {"r²SCAN": 1.16}}], "lowest_form_over_the_lowest_state_of_Ta_here_eV": {"r²SCAN": 1.42, "PBEsol": 1.47, "RPBE": 1.35}, "main_hops": [{"hop": 1, "between_forms": ["G", "E"], "atoms_that_move_A": [["Ta", 1.79], ["Mo", 1.02]], "Ta_at_the_top": {"height_A": 1.06, "neighbours_A": {"Mo": [2.6, 2.63, 2.69, 2.72, 2.79, 2.84]}, "next_atom_beyond_those_A": 3.12, "Voronoi_volume_A3": 18.7, "Bader_charge_e": 0.55}, "top_over_its_two_ends_eV": {"r²SCAN": [0.1, 0.78]}, "top_over_the_lowest_form_eV": {"r²SCAN": 1.26}}, {"hop": 2, "between_forms": ["one that isn't listed", "one that isn't listed"], "atoms_that_move_A": [["Mo", 2.24], ["Mo", 1.57]], "Mo_at_the_top": {"height_A": 0.04, "neighbours_A": {"Mo": [2.41, 2.43, 2.6, 2.65]}, "next_atom_beyond_those_A": 2.95, "Voronoi_volume_A3": 18.1, "Bader_charge_e": -0.06}, "top_over_the_lowest_form_eV": {"r²SCAN": 1.42}}, {"hop": 3, "between_forms": ["D", "F"], "atoms_that_move_A": [["Mo", 2.27], ["Mo", 1.58]], "Mo_at_the_top": {"height_A": 0.03, "neighbours_A": {"Mo": [2.42, 2.43, 2.6, 2.65]}, "next_atom_beyond_those_A": 2.95, "Voronoi_volume_A3": 18.1, "Bader_charge_e": -0.06}, "top_over_its_two_ends_eV": {"r²SCAN": [1.07, 0.81]}, "top_over_the_lowest_form_eV": {"r²SCAN": 1.46}}], "lowest_route_along_[310]": {"highest_hop": 3, "migration_barrier_eV": {"r²SCAN": 1.46, "PBEsol": 1.51, "RPBE": 1.43}}, "lowest_route_along_[-130]": {"highest_hop": 3, "migration_barrier_eV": {"r²SCAN": 1.46, "PBEsol": 1.51, "RPBE": 1.43}}}, {"defect": "Ta as an interstitial, or on a site beside an interstitial Mo atom", "searched": {"PET-OMAD": {"starts": 261, "forms": 118, "paths": 1568}, "r²SCAN": {"forms": 18, "paths": 11, "further_tops_looked_at": 17}}, "forms": [{"form": "A", "Ta": {"height_A": 0.06, "neighbours_A": {"Mo": [2.73, 2.78, 2.81, 2.84, 2.92, 2.96, 2.99, 3.0, 3.03, 3.03, 3.09, 3.12, 3.4, 3.43]}, "next_atom_beyond_those_A": 3.44, "Voronoi_volume_A3": 17.7, "from_the_nearest_Mo_site_A": 0.16, "Bader_charge_e": 0.76}, "Mo_atom_farthest_off_a_site": {"height_A": 0.67, "neighbours_A": {"Mo": [2.35, 2.42, 2.45, 2.55, 2.76, 2.76, 2.92, 2.93, 2.98, 3.01]}, "next_atom_beyond_those_A": 3.48, "Voronoi_volume_A3": 14.5, "from_the_nearest_Mo_site_A": 1.21}, "Ta_to_that_A": 4.81, "host_atoms_well_off_their_sites": 2, "over_the_lowest_form_eV": {"r²SCAN": 0.0}}, {"form": "B", "Ta": {"height_A": 0.0, "neighbours_A": {"Mo": [2.69, 2.7, 2.88, 2.88, 2.9, 2.9, 2.95, 2.95, 3.0, 3.0, 3.29, 3.29, 3.43, 3.44, 3.48, 3.48]}, "next_atom_beyond_those_A": 4.43, "Voronoi_volume_A3": 17.6, "from_the_nearest_Mo_site_A": 0.01, "Bader_charge_e": 0.74}, "Mo_atom_farthest_off_a_site": {"height_A": 0.65, "neighbours_A": {"Mo": [2.36, 2.42, 2.47, 2.55, 2.74, 2.75, 2.92, 2.94, 3.0, 3.03]}, "next_atom_beyond_those_A": 3.42, "Voronoi_volume_A3": 14.5, "from_the_nearest_Mo_site_A": 1.19}, "Ta_to_that_A": 6.09, "host_atoms_well_off_their_sites": 2, "over_the_lowest_form_eV": {"r²SCAN": 0.07}}, {"form": "C", "Ta": {"height_A": 0.49, "neighbours_A": {"Mo": [2.55, 2.61, 2.63, 2.69, 2.73, 2.76, 2.84, 3.04, 3.05, 3.08, 3.13, 3.24, 3.28]}, "next_atom_beyond_those_A": 3.93, "Voronoi_volume_A3": 15.7, "from_the_nearest_Mo_site_A": 0.79, "Bader_charge_e": 0.51}, "Mo_atom_farthest_off_a_site": {"height_A": 0.95, "neighbours_A": {"Mo": [2.37, 2.39, 2.62, 2.66, 2.75, 2.83, 2.97], "Ta": [2.55]}, "next_atom_beyond_those_A": 3.04, "Voronoi_volume_A3": 14.8, "from_the_nearest_Mo_site_A": 1.74}, "Ta_to_that_A": 2.55, "host_atoms_well_off_their_sites": 1, "over_the_lowest_form_eV": {"r²SCAN": 0.65}}, {"form": "D", "Ta": {"height_A": 0.02, "neighbours_A": {"Mo": [2.64, 2.78, 2.78, 2.82, 2.87, 2.89, 2.94, 3.01, 3.01, 3.04, 3.26]}, "next_atom_beyond_those_A": 3.39, "Voronoi_volume_A3": 17.8, "from_the_nearest_Mo_site_A": 0.11, "Bader_charge_e": 0.72}, "Mo_atom_farthest_off_a_site": {"height_A": 0.68, "neighbours_A": {"Mo": [2.3, 2.41, 2.41, 2.65, 2.75, 2.81, 2.83, 2.92, 2.93]}, "next_atom_beyond_those_A": 3.07, "Voronoi_volume_A3": 14.4, "from_the_nearest_Mo_site_A": 1.58}, "Ta_to_that_A": 4.42, "host_atoms_well_off_their_sites": 1, "over_the_lowest_form_eV": {"r²SCAN": 0.74}}, {"form": "E", "Ta": {"height_A": 0.02, "neighbours_A": {"Mo": [2.7, 2.71, 2.87, 2.88, 2.89, 2.93, 2.95, 2.95, 3.0, 3.04, 3.28, 3.33]}, "next_atom_beyond_those_A": 3.42, "Voronoi_volume_A3": 17.9, "from_the_nearest_Mo_site_A": 0.02, "Bader_charge_e": 0.72}, "Mo_atom_farthest_off_a_site": {"height_A": 1.38, "neighbours_A": {"Mo": [2.38, 2.44, 2.51, 2.54, 2.64, 2.73]}, "next_atom_beyond_those_A": 3.03, "Voronoi_volume_A3": 15.7, "from_the_nearest_Mo_site_A": 1.65}, "Ta_to_that_A": 4.38, "host_atoms_well_off_their_sites": 3, "over_the_lowest_form_eV": {"r²SCAN": 0.96}}, {"form": "F", "Ta": {"height_A": 0.93, "neighbours_A": {"Mo": [2.44, 2.45, 2.54, 2.66, 2.69, 2.82, 2.82, 2.96, 3.01]}, "next_atom_beyond_those_A": 3.18, "Voronoi_volume_A3": 15.2, "from_the_nearest_Mo_site_A": 1.68, "Bader_charge_e": 0.38}, "host_atoms_well_off_their_sites": 1, "over_the_lowest_form_eV": {"r²SCAN": 1.02}}], "lowest_form_over_the_lowest_state_of_Ta_here_eV": {"r²SCAN": 1.96, "PBEsol": 1.98, "RPBE": 1.84}, "main_hops": [{"hop": 1, "between_forms": ["one that isn't listed", "one that isn't listed"], "atoms_that_move_A": [["Mo", 1.39], ["Mo", 1.12], ["Mo", 0.98]], "Mo_at_the_top": {"height_A": 1.35, "neighbours_A": {"Mo": [2.58, 2.6, 2.61, 2.65, 2.77, 2.83, 3.05, 3.09, 3.23], "Ta": [3.08]}, "next_atom_beyond_those_A": 3.26, "Voronoi_volume_A3": 17.2, "Bader_charge_e": 0.07}, "top_over_the_lowest_form_eV": {"r²SCAN": 1.07}}, {"hop": 2, "between_forms": ["C", "F"], "atoms_that_move_A": [["Ta", 1.79], ["Mo", 1.37], ["Mo", 0.9]], "Ta_at_the_top": {"height_A": 0.96, "neighbours_A": {"Mo": [2.42, 2.42, 2.65, 2.65, 2.7, 2.7, 2.96, 2.96, 2.97]}, "next_atom_beyond_those_A": 3.22, "Voronoi_volume_A3": 15.3, "Bader_charge_e": 0.38}, "top_over_its_two_ends_eV": {"r²SCAN": [0.53, 0.16]}, "top_over_the_lowest_form_eV": {"r²SCAN": 1.18}}, {"hop": 3, "between_forms": ["D", "E"], "atoms_that_move_A": [["Mo", 1.36], ["Mo", 1.22], ["Mo", 0.99]], "Mo_at_the_top": {"height_A": 1.29, "neighbours_A": {"Mo": [2.57, 2.59, 2.59, 2.63, 2.73, 2.84, 3.06, 3.07, 3.11, 3.15]}, "next_atom_beyond_those_A": 3.29, "Voronoi_volume_A3": 17.0, "Bader_charge_e": 0.08}, "top_over_its_two_ends_eV": {"r²SCAN": [0.44, 0.22]}, "top_over_the_lowest_form_eV": {"r²SCAN": 1.18}}], "lowest_route_along_[310]": {"hops_in_a_repeat": 24, "repeat_A": {"[310]": 4.98, "[-130]": 4.98}, "highest_hop": 3, "migration_barrier_eV": {"r²SCAN": 1.18, "PBEsol": 1.21, "RPBE": 1.11}}, "lowest_route_along_[-130]": {"hops_in_a_repeat": 24, "repeat_A": {"[310]": 4.98, "[-130]": 4.98}, "highest_hop": 3, "migration_barrier_eV": {"r²SCAN": 1.18, "PBEsol": 1.21, "RPBE": 1.11}}}], "result": {"in the perfect crystal": {"carried_in_r²SCAN_by": "Ta in place of Mo, with one Mo vacancy", "activation_energy_eV": {"r²SCAN": 4.49, "PBEsol": 4.29, "RPBE": 4.02}}, "along [310]": {"carried_in_r²SCAN_by": "Ta in place of Mo, with one Mo vacancy", "activation_energy_eV": {"r²SCAN": 2.87, "PBEsol": 2.98, "RPBE": 2.78}}, "along [-130]": {"carried_in_r²SCAN_by": "Ta in place of Mo, with one Mo vacancy", "activation_energy_eV": {"r²SCAN": 2.87, "PBEsol": 2.98, "RPBE": 2.78}}, "segregation_energy_eV_negative_if_bound": {"r²SCAN": -0.06, "PBEsol": -0.04, "RPBE": -0.05}, "easiest_top_over_the_lowest_state_in_the_perfect_crystal_eV": {"r²SCAN": 2.81, "PBEsol": 2.94, "RPBE": 2.72}, "easiest_direction_less_the_perfect_crystal_eV": {"r²SCAN": -1.62, "PBEsol": -1.32, "RPBE": -1.24}, "agreement": "The methods agree on the sign. In r²SCAN, PBEsol and RPBE the activation energy is lower along the boundary. They span 0.38 eV, or 23% of the largest.", "with_the_segregation_energy_counted": {"about": "That difference plus the segregation energy is the change in the activation energy of the flux of Ta, while it's dilute and in equilibrium with the perfect crystal. A strongly bound one soon fills its sites, and then gains less.", "easiest_direction_less_the_perfect_crystal_eV": {"r²SCAN": -1.68, "PBEsol": -1.36, "RPBE": -1.3}, "agreement": "The methods agree on the sign. In r²SCAN, PBEsol and RPBE that flux has a lower activation energy along the boundary. They span 0.38 eV, or 23% of the largest."}, "log10_rates": {"about": "The common logarithm of (kT/h) exp(−E/kT), per second, with that activation energy as E. The prefactor is assumed, and entropies and correlation are left out, so it may be off by a few powers of ten.", "at_100_C": {"easiest direction": {"r²SCAN": -25.9, "PBEsol": -27.4, "RPBE": -24.7, "spread": 2.7}, "perfect crystal": {"r²SCAN": -47.8, "PBEsol": -45.1, "RPBE": -41.4, "spread": 6.4}}, "at_400_C": {"easiest direction": {"r²SCAN": -8.3, "PBEsol": -9.2, "RPBE": -7.7, "spread": 1.5}, "perfect crystal": {"r²SCAN": -20.5, "PBEsol": -19.0, "RPBE": -17.0, "spread": 3.5}}}}, "structures": {"of": "Ta in place of Mo, with one Mo vacancy, at the boundary, relaxed in r²SCAN", "cell_A": [[9.9636, 0.0, 0.0], [0.0, 9.9636, 0.0], [-1.9842, 1.9842, 26.1971]], "boundary_at_z_A": 13.1, "symbols": "Mo Mo Mo Mo Mo Mo Mo Mo Mo Mo Mo Mo Mo Mo Mo Mo Mo Mo Mo Mo Mo Mo Mo Mo Mo Mo Mo Mo Mo Mo Mo Mo Mo Mo Mo Mo Mo Mo Mo Mo Mo Mo Mo Mo Mo Mo Mo Mo Mo Mo Mo Mo Mo Mo Mo Mo Mo Mo Mo Mo Mo Mo Mo Mo Mo Mo Mo Mo Mo Mo Mo Mo Mo Mo Mo Mo Mo Mo Mo Mo Mo Mo Mo Mo Mo Mo Mo Mo Mo Mo Mo Mo Mo Mo Mo Mo Mo Mo Mo Mo Mo Mo Mo Mo Mo Mo Mo Mo Mo Mo Mo Mo Mo Mo Mo Mo Mo Mo Mo Mo Mo Mo Mo Mo Mo Mo Mo Mo Mo Mo Mo Mo Mo Mo Mo Mo Mo Mo Mo Mo Mo Mo Mo Mo Mo Mo Mo Mo Mo Mo Mo Mo Mo Mo Mo Mo Mo Mo Mo Mo Mo Mo Ta", "lowest_form_A": [[8.54, 0.08, 0.0], [5.4, 1.92, 0.0], [1.43, -0.25, 0.39], [2.55, 2.24, 0.39], [3.64, 0.35, 1.73], [5.33, -3.34, 1.73], [6.58, -0.43, 1.92], [7.37, 2.43, 1.92], [4.48, 3.49, 1.95], [4.99, 2.98, 24.25], [3.92, 5.87, 24.27], [6.05, 0.1, 24.27], [3.14, -1.15, 24.47], [1.84, 2.14, 24.47], [3.74, 1.05, 25.81], [1.25, -0.07, 25.81], [13.52, 5.06, 0.0], [10.38, 6.9, 0.0], [6.41, 4.73, 0.39], [7.53, 7.23, 0.39], [8.62, 5.33, 1.73], [10.31, 1.65, 1.73], [11.56, 4.55, 1.92], [12.35, 7.41, 1.92], [9.46, 8.47, 1.95], [9.97, 7.96, 24.25], [8.91, 10.85, 24.27], [11.03, 5.08, 24.27], [8.13, 3.83, 24.47], [6.83, 7.12, 24.47], [8.72, 6.03, 25.81], [6.23, 4.91, 25.81], [1.51, -0.45, 3.4], [2.49, 2.47, 3.41], [4.49, -1.49, 3.42], [5.46, 1.51, 3.42], [8.49, 0.5, 3.42], [5.49, -3.46, 4.96], [3.5, 0.51, 4.96], [7.48, 2.51, 5.0], [6.49, -0.48, 5.0], [4.5, 3.51, 5.01], [1.51, -0.46, 6.56], [4.51, -1.46, 6.56], [2.51, 2.52, 6.57], [5.49, 1.53, 6.58], [8.49, 0.52, 6.57], [0.52, 1.54, 8.12], [3.51, 0.55, 8.13], [2.52, -2.45, 8.14], [6.5, -0.45, 8.17], [4.51, 3.52, 8.18], [1.51, -0.44, 9.71], [4.54, -1.46, 9.7], [5.5, 1.56, 9.74], [2.53, 2.6, 9.75], [8.5, 0.5, 9.71], [0.57, 1.58, 11.2], [2.64, -2.4, 11.22], [3.41, 0.54, 11.19], [4.59, 3.53, 11.46], [6.38, -0.33, 11.36], [2.51, 2.93, 12.85], [1.43, 0.02, 13.13], [4.45, -1.69, 12.96], [6.74, 1.97, 13.48], [4.24, 0.98, 13.51], [6.1, -0.21, 14.81], [4.86, 3.09, 14.87], [1.92, 1.83, 15.03], [-0.94, 1.05, 15.04], [2.94, -1.1, 15.01], [6.92, 1.93, 16.5], [4.0, 0.93, 16.49], [2.97, 3.95, 16.43], [4.91, -2.09, 16.41], [0.98, -0.07, 16.51], [4.95, 2.94, 18.03], [5.96, -0.06, 18.02], [-1.02, 0.95, 18.08], [1.98, 1.94, 18.09], [2.98, -1.05, 18.07], [6.96, 1.96, 19.63], [2.98, 3.94, 19.62], [3.97, 0.96, 19.63], [4.96, -2.03, 19.61], [0.99, -0.05, 19.64], [4.97, 2.96, 21.19], [5.97, -0.03, 21.18], [3.97, 5.95, 21.18], [1.98, 1.97, 21.24], [2.99, -1.03, 21.24], [6.97, 1.99, 22.77], [2.99, 3.95, 22.77], [-0.0, 2.97, 22.78], [3.95, 0.97, 22.79], [1.03, -0.02, 22.79], [6.48, 4.53, 3.4], [7.47, 7.45, 3.41], [9.47, 3.5, 3.42], [10.45, 6.49, 3.42], [13.47, 5.49, 3.43], [10.47, 1.53, 4.96], [8.48, 5.49, 4.96], [12.46, 7.49, 5.0], [11.48, 4.51, 5.01], [9.48, 8.49, 5.01], [6.49, 4.52, 6.55], [9.49, 3.51, 6.57], [7.49, 7.5, 6.57], [10.48, 6.51, 6.56], [13.48, 5.51, 6.59], [5.51, 6.52, 8.15], [8.49, 5.51, 8.12], [7.49, 2.53, 8.13], [11.49, 4.54, 8.18], [9.5, 8.5, 8.17], [6.48, 4.53, 9.7], [9.53, 3.52, 9.71], [10.51, 6.51, 9.7], [7.5, 7.54, 9.71], [13.5, 5.5, 9.77], [5.49, 6.5, 11.3], [7.6, 2.57, 11.17], [8.46, 5.45, 11.15], [9.66, 8.34, 11.38], [11.45, 4.77, 11.5], [7.44, 7.71, 12.7], [8.59, 10.23, 12.7], [6.56, 4.68, 12.89], [9.52, 3.12, 13.1], [11.64, 7.04, 13.45], [9.14, 5.91, 13.52], [11.04, 4.85, 14.86], [9.77, 8.1, 14.81], [6.78, 6.8, 14.96], [7.96, 3.93, 15.07], [11.92, 6.88, 16.45], [8.96, 5.94, 16.49], [7.93, 8.9, 16.49], [9.95, 2.97, 16.52], [5.89, 4.93, 16.44], [9.93, 7.92, 18.02], [10.95, 4.94, 18.04], [3.95, 5.93, 18.01], [6.94, 6.92, 18.05], [7.95, 3.94, 18.1], [11.94, 6.94, 19.62], [7.95, 8.93, 19.63], [8.95, 5.94, 19.63], [9.95, 2.96, 19.64], [5.96, 4.94, 19.63], [9.95, 7.94, 21.18], [10.95, 4.96, 21.2], [8.96, 10.93, 21.2], [6.95, 6.95, 21.23], [7.97, 3.96, 21.24], [11.95, 6.98, 22.77], [7.97, 8.93, 22.78], [4.98, 7.95, 22.77], [8.93, 5.95, 22.79], [6.01, 4.97, 22.79], [3.98, 5.6, 13.82]], "top_of_the_easiest_route_A": [[8.54, 0.08, 0.0], [5.4, 1.92, 0.0], [1.43, -0.25, 0.39], [2.55, 2.24, 0.39], [3.64, 0.35, 1.73], [5.33, -3.34, 1.73], [6.58, -0.43, 1.92], [7.37, 2.43, 1.92], [4.48, 3.49, 1.95], [4.99, 2.98, 24.25], [3.92, 5.87, 24.27], [6.05, 0.1, 24.27], [3.14, -1.15, 24.47], [1.84, 2.14, 24.47], [3.74, 1.05, 25.81], [1.25, -0.07, 25.81], [13.52, 5.06, 0.0], [10.38, 6.9, 0.0], [6.41, 4.73, 0.39], [7.53, 7.23, 0.39], [8.62, 5.33, 1.73], [10.31, 1.65, 1.73], [11.56, 4.55, 1.92], [12.35, 7.41, 1.92], [9.46, 8.47, 1.95], [9.97, 7.96, 24.25], [8.91, 10.85, 24.27], [11.03, 5.08, 24.27], [8.13, 3.83, 24.47], [6.83, 7.12, 24.47], [8.72, 6.03, 25.81], [6.23, 4.91, 25.81], [1.51, -0.48, 3.4], [2.5, 2.43, 3.4], [4.5, -1.51, 3.42], [5.47, 1.48, 3.43], [8.5, 0.48, 3.42], [5.5, -3.51, 4.97], [3.52, 0.45, 4.96], [7.49, 2.45, 5.0], [6.51, -0.54, 5.01], [4.51, 3.45, 5.01], [1.53, -0.55, 6.55], [4.53, -1.55, 6.57], [2.53, 2.44, 6.55], [5.51, 1.44, 6.58], [8.5, 0.44, 6.57], [0.54, 1.43, 8.1], [3.54, 0.43, 8.12], [2.55, -2.55, 8.11], [6.52, -0.58, 8.19], [4.53, 3.42, 8.16], [1.54, -0.56, 9.68], [4.58, -1.58, 9.74], [5.54, 1.4, 9.74], [2.54, 2.44, 9.68], [8.5, 0.35, 9.72], [0.49, 1.4, 11.17], [2.62, -2.52, 11.17], [3.44, 0.38, 11.18], [4.63, 3.27, 11.36], [6.48, -0.6, 11.47], [2.37, 2.67, 12.69], [1.48, -0.12, 13.07], [4.38, -1.79, 13.02], [6.71, 1.98, 13.49], [4.22, 0.98, 13.52], [6.03, -0.1, 14.92], [4.82, 3.22, 14.81], [1.9, 1.97, 15.03], [-0.97, 1.17, 15.02], [2.91, -0.96, 15.05], [6.9, 2.08, 16.48], [3.98, 1.07, 16.51], [2.92, 4.08, 16.43], [4.92, -1.91, 16.53], [0.96, 0.06, 16.53], [4.93, 3.05, 18.02], [5.94, 0.06, 18.07], [-1.03, 1.07, 18.08], [1.95, 2.06, 18.08], [2.94, -0.94, 18.1], [6.94, 2.05, 19.62], [2.96, 4.03, 19.61], [3.95, 1.05, 19.64], [4.95, -1.95, 19.65], [0.97, 0.04, 19.65], [4.96, 3.02, 21.18], [5.96, 0.04, 21.2], [3.96, 6.0, 21.2], [1.96, 2.03, 21.24], [2.98, -0.97, 21.25], [6.96, 2.02, 22.77], [2.98, 3.98, 22.77], [-0.01, 3.0, 22.78], [3.94, 1.01, 22.79], [1.02, 0.02, 22.8], [6.49, 4.5, 3.41], [7.48, 7.42, 3.41], [9.47, 3.47, 3.42], [10.45, 6.46, 3.42], [13.48, 5.46, 3.43], [10.48, 1.47, 4.95], [8.49, 5.43, 4.96], [12.47, 7.44, 5.0], [11.49, 4.45, 4.99], [9.49, 8.43, 5.0], [6.51, 4.44, 6.57], [9.5, 3.43, 6.55], [7.51, 7.41, 6.59], [10.5, 6.42, 6.55], [13.5, 5.42, 6.57], [5.54, 6.41, 8.17], [8.51, 5.41, 8.14], [7.5, 2.42, 8.13], [11.51, 4.42, 8.12], [9.51, 8.39, 8.15], [6.53, 4.42, 9.73], [9.53, 3.39, 9.68], [10.54, 6.4, 9.68], [7.55, 7.38, 9.82], [13.53, 5.38, 9.71], [5.6, 6.42, 11.34], [7.59, 2.39, 11.18], [8.6, 5.26, 11.28], [9.65, 8.29, 11.33], [11.39, 4.51, 11.25], [8.31, 6.89, 13.06], [8.54, 10.06, 12.8], [6.51, 4.57, 12.9], [9.48, 3.04, 13.12], [13.94, 6.21, 15.04], [11.5, 7.04, 13.4], [10.89, 4.99, 14.74], [9.77, 8.19, 14.85], [6.74, 7.12, 14.89], [7.96, 4.12, 14.96], [11.84, 7.03, 16.47], [8.92, 6.09, 16.41], [7.92, 9.06, 16.52], [9.91, 3.1, 16.47], [5.94, 5.05, 16.46], [9.9, 8.03, 18.04], [10.91, 5.05, 18.02], [3.94, 6.03, 18.07], [6.93, 7.03, 18.06], [7.92, 4.06, 18.05], [11.92, 7.01, 19.63], [7.94, 9.01, 19.64], [8.93, 6.02, 19.62], [9.93, 3.04, 19.63], [5.95, 5.02, 19.63], [9.94, 8.0, 21.19], [10.93, 5.02, 21.19], [8.95, 10.99, 21.2], [6.94, 7.0, 21.23], [7.96, 4.01, 21.24], [11.94, 7.0, 22.77], [7.97, 8.96, 22.78], [4.97, 7.98, 22.78], [8.92, 5.98, 22.79], [6.0, 5.0, 22.79], [3.52, 5.2, 12.78]]}, "run_times": ["search for forms and paths on the learned potential PET-OMAD, 14 runs (163 to 165 atoms): 2 to 371 s each on 8 vCPUs (AMD EPYC, Intel Xeon).", "search for forms and paths on the learned potential PET-OMAD, 2 runs (163 to 165 atoms): 1,982 to 3,055 s each on 16 vCPUs (Intel Xeon).", "force constants on the learned potential PET-OMAD, from which DFT's optimiser starts, 20 runs (163 to 165 atoms): 34 to 181 s each on 8 vCPUs (AMD EPYC, Intel Xeon).", "r²SCAN relaxations of forms, paths and saddles in the DFT code, 25 runs (163 to 165 atoms): 18 to 228 s each on one H100.", "r²SCAN single point, with a search for lower electronic states, in the DFT code, 27 runs (127 to 165 atoms): 33 to 55 s each on one H100.", "PBEsol stresses of the perfect crystal, for its lattice, in the DFT code (1 atoms): 5 s on 16 vCPUs (AMD EPYC).", "PBEsol single point, with a search for lower electronic states, in the DFT code, 14 runs (127 to 165 atoms): 22 to 30 s each on one H100.", "RPBE stresses of the perfect crystal, for its lattice, in the DFT code (1 atoms): 4 s on 16 vCPUs (AMD EPYC).", "RPBE single point, with a search for lower electronic states, in the DFT code, 13 runs (127 to 165 atoms): 17 to 36 s each on one H100.", "r²SCAN single point, with a search for lower electronic states, in the DFT code (164 atoms): 46 s on one H200.", "RPBE single point, with a search for lower electronic states, in the DFT code (164 atoms): 23 s on one H200.", "search for forms and paths on the learned potential PET-MAD, 8 runs (127 to 129 atoms): 3 to 3,267 s each on 8 vCPUs (AMD EPYC, Intel Xeon).", "r²SCAN relaxations of forms, paths and saddles in the DFT code, 8 runs (127 to 128 atoms): 218 to 1,618 s each on 8 vCPUs (AMD EPYC, AMD EPYC 9755, Intel Xeon 6975P-C).", "r²SCAN single point, with a search for lower electronic states, in the DFT code (128 atoms): 265 s on 16 vCPUs (AMD EPYC).", "PBEsol single point, with a search for lower electronic states, in the DFT code (128 atoms): 143 s on 16 vCPUs (AMD EPYC).", "RPBE single point, with a search for lower electronic states, in the DFT code (128 atoms): 108 s on 16 vCPUs (AMD EPYC)."]}